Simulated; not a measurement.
{"material": "amorphous Si₀.₇In₀.₃O₁.₈₅ on 4H-SiC", "family": "amorphous insulators on GaN and silicon carbide", "design": {"channel": "4H-SiC", "host": "Si", "guest": "In", "share": 0.3, "nitrogen": 0}, "what": "one cell of amorphous Si₀.₇In₀.₃O₁.₈₅", "formula": "In12O74Si28", "method": "Quenched from the melt with the learned potential PET-MAD, which also gave the vibrations, and relaxed with its cell in r²SCAN (our DFT code). The gap with vibrations is from one snapshot, so its difference from the gap at rest is noisy. A gap is at Γ. It passes over one filled level for every 20 anions, and up to as many empty ones that are spread over fewer than ten atoms. The optical permittivity is from r²SCAN in VASP.", "check_against_measurements": {"summary": "Barriers for holes were compared with 18 photoemission values from three groups, mostly of simple oxides on GaN. A change of insulator within one group's values was 0.63 eV off, against 1.03 eV for predicting no change, but among the metal oxides alone it was hardly better than predicting no change. Barriers for electrons failed the same check (1.6 eV off, no better than no change), and oxynitrides, the interface's own dipole and the other properties are unchecked.", "properties": {"barrier for holes": {"bar": "missed, with an error in a change of 0.63 eV, where 0.5 was allowed and predicting no change gives 1.03", "least_change_taken_as_resolved": "0.65 eV"}}, "failed": {"barrier for electrons": "an error in a change of 1.63 eV, against a bar of 0.50 and 1.60 for predicting no change"}}, "known_limit": "Against 12 measured cases on GaN and SiC, ten of this method's conduction edges were within about 0.8 eV, as often high as low. MgO's was about 3 eV too low, and that of an oxide of Al and Ti 1.5 eV too high. So a change in the barrier for electrons between insulators was no better than predicting none.", "caveats": ["By our own rule, a cell is partly crystallised if its cations' strongest Bragg peak is over half a perfect crystal's. Glassy ones have 0.15 to 0.4 of it, and some lie between.", "The hybrid's gaps of these glasses can miss those of real films by about 2 eV either way. Silica's is 9.9 eV against a measured 8.9 (Afanas'ev and Stesmans, 2000), and MgO's barriers on GaN are 2.3 eV for holes and 0.1 for electrons, against a measured 1.2 and 2.8 (Supardan and colleagues, 2019)."], "quench_ps": 13.8, "partly_crystallised": false, "density_g_cm3": 3.293, "optical_permittivity_zz": 2.536, "gap_ev": {"r2scan": 3.165, "hse06": 4.314, "dielectric_dependent_pbe0": 6.543, "dielectric_dependent_pbe0_with_vibrations": 6.164}, "cations": {"In": {"anions_around": 4.833, "median_bond_angstrom": 2.113}, "Si": {"anions_around": 4.0, "median_bond_angstrom": 1.623}}, "largest_force_left_ev_angstrom": 0.055, "structure_from_learned_potential": {"lattice_angstrom": [[11.913, 0.0, 0.0], [0.0, 11.913, 0.0], [0.0, 0.0, 11.913]], "sites_fractional": [["O", 0.8847, 0.4769, 0.1168], ["O", 0.6974, 0.8017, 0.7572], ["O", 0.3168, 0.2249, 0.9318], ["Si", 0.3667, 0.0453, 0.4987], ["In", 0.0755, 0.3084, 0.3273], ["O", 0.5085, 0.6939, 0.778], ["O", 0.677, 0.1677, 0.9451], ["Si", 0.9212, 0.9717, 0.3383], ["Si", 0.4381, 0.0519, 0.1032], ["O", 0.9766, 0.0547, 0.2418], ["In", 0.6213, 0.6202, 0.1613], ["O", 0.8515, 0.0478, 0.4216], ["O", 0.6292, 0.547, 0.9998], ["In", 0.7937, 0.3978, 0.249], ["Si", 0.5553, 0.3918, 0.334], ["In", 0.1904, 0.9432, 0.6913], ["Si", 0.139, 0.1689, 0.5854], ["O", 0.9917, 0.7002, 0.4187], ["Si", 0.2774, 0.5973, 0.6017], ["O", 0.4452, 0.4163, 0.9116], ["O", 0.6857, 0.4274, 0.5812], ["O", 0.8524, 0.411, 0.7276], ["Si", 0.7202, 0.4527, 0.7104], ["Si", 0.3258, 0.3578, 0.9392], ["O", 0.0797, 0.4751, 0.39], ["O", 0.8413, 0.9396, 0.66], ["O", 0.8369, 0.1862, 0.7887], ["In", 0.2942, 0.4566, 0.3877], ["O", 0.346, 0.9144, 0.4706], ["Si", 0.5279, 0.1392, 0.6701], ["O", 0.3537, 0.7139, 0.9197], ["O", 0.1786, 0.2549, 0.6851], ["O", 0.7881, 0.2295, 0.5587], ["O", 0.1039, 0.3874, 0.1617], ["O", 0.9018, 0.8185, 0.8403], ["Si", 0.9127, 0.1499, 0.1727], ["Si", 0.3659, 0.2114, 0.2877], ["O", 0.6336, 0.4632, 0.2475], ["O", 0.8943, 0.6191, 0.947], ["O", 0.4129, 0.0426, 0.969], ["O", 0.6495, 0.3711, 0.7913], ["O", 0.6816, 0.2991, 0.1134], ["O", 0.9453, 0.5437, 0.5575], ["Si", 0.8911, 0.61, 0.0826], ["O", 0.0022, 0.6711, 0.1333], ["O", 0.7879, 0.672, 0.1437], ["O", 0.2218, 0.3984, 0.8584], ["O", 0.1935, 0.7725, 0.3939], ["O", 0.1979, 0.7776, 0.1257], ["O", 0.2512, 0.0854, 0.564], ["Si", 0.9789, 0.5585, 0.4266], ["Si", 0.1192, 0.6931, 0.0612], ["O", 0.03, 0.9164, 0.3987], ["O", 0.3576, 0.1446, 0.1707], ["Si", 0.7297, 0.1091, 0.8328], ["O", 0.0199, 0.3101, 0.8424], ["O", 0.4788, 0.4856, 0.3981], ["O", 0.8668, 0.5399, 0.348], ["O", 0.7851, 0.111, 0.1446], ["In", 0.9859, 0.3518, 0.0359], ["Si", 0.0396, 0.5666, 0.6523], ["O", 0.5651, 0.1017, 0.1223], ["In", 0.3627, 0.7793, 0.1553], ["O", 0.301, 0.3947, 0.068], ["O", 0.081, 0.7348, 0.936], ["O", 0.1684, 0.5652, 0.0453], ["O", 0.6497, 0.6894, 0.3208], ["O", 0.7002, 0.5845, 0.7355], ["O", 0.6427, 0.0974, 0.7298], ["O", 0.5617, 0.2441, 0.5891], ["O", 0.6041, 0.7081, 0.5752], ["O", 0.3024, 0.4747, 0.5532], ["Si", 0.3699, 0.7287, 0.7858], ["Si", 0.1332, 0.3499, 0.7689], ["Si", 0.967, 0.7051, 0.8675], ["Si", 0.6277, 0.6977, 0.7063], ["O", 0.9808, 0.1858, 0.0637], ["O", 0.769, 0.9848, 0.8653], ["In", 0.8208, 0.7179, 0.3157], ["Si", 0.3214, 0.7881, 0.4299], ["O", 0.4387, 0.1553, 0.7702], ["In", 0.4663, 0.5867, 0.9484], ["O", 0.3849, 0.1226, 0.3896], ["In", 0.6554, 0.3831, 0.9594], ["O", 0.6541, 0.3219, 0.4002], ["O", 0.3507, 0.6896, 0.5247], ["O", 0.1016, 0.8382, 0.5889], ["In", 0.5288, 0.6543, 0.436], ["Si", 0.3506, 0.1101, 0.8664], ["O", 0.0507, 0.0802, 0.6383], ["Si", 0.881, 0.3131, 0.8169], ["O", 0.4282, 0.9332, 0.1619], ["O", 0.2649, 0.5314, 0.2414], ["O", 0.4077, 0.7489, 0.3334], ["O", 0.2447, 0.0466, 0.8152], ["O", 0.3152, 0.6138, 0.7294], ["O", 0.1448, 0.6249, 0.5864], ["O", 0.0888, 0.2274, 0.4765], ["Si", 0.0786, 0.8078, 0.4601], ["O", 0.4693, 0.3012, 0.2826], ["O", 0.3266, 0.838, 0.7248], ["O", 0.2585, 0.2926, 0.3204], ["Si", 0.2113, 0.4714, 0.1344], ["Si", 0.6766, 0.165, 0.0844], ["In", 0.8801, 0.0852, 0.5829], ["O", 0.4608, 0.6473, 0.1156], ["O", 0.8476, 0.8761, 0.279], ["O", 0.0887, 0.4504, 0.6946], ["Si", 0.6772, 0.2974, 0.5369], ["O", 0.8374, 0.3513, 0.9392], ["O", 0.9116, 0.2679, 0.257], ["O", 0.4721, 0.0494, 0.5828], ["O", 0.9932, 0.6414, 0.7522], ["Si", 0.8028, 0.886, 0.7749]]}, "structure_after_r2scan": {"lattice_angstrom": [[11.844, -0.14, -0.203], [-0.14, 11.776, -0.074], [-0.203, -0.074, 12.111]], "sites_fractional": [["O", 0.8877, 0.4844, 0.1115], ["O", 0.7014, 0.8035, 0.7645], ["O", 0.317, 0.2242, 0.9327], ["Si", 0.3622, 0.0452, 0.5009], ["In", 0.0729, 0.3015, 0.33], ["O", 0.5099, 0.6993, 0.7811], ["O", 0.6795, 0.1656, 0.9435], ["Si", 0.9323, 0.9787, 0.3346], ["Si", 0.4358, 0.0509, 0.1044], ["O", 0.9801, 0.0558, 0.2321], ["In", 0.6215, 0.6153, 0.1683], ["O", 0.8858, 0.0672, 0.4199], ["O", 0.6336, 0.5509, 0.0057], ["In", 0.7971, 0.4003, 0.2363], ["Si", 0.5524, 0.3877, 0.3371], ["In", 0.1857, 0.9405, 0.6891], ["Si", 0.1399, 0.1706, 0.5888], ["O", 0.9894, 0.698, 0.4133], ["Si", 0.2783, 0.5928, 0.5996], ["O", 0.452, 0.4151, 0.9208], ["O", 0.6796, 0.427, 0.5841], ["O", 0.8512, 0.4164, 0.7268], ["Si", 0.7171, 0.4537, 0.7115], ["Si", 0.3286, 0.3587, 0.9423], ["O", 0.0787, 0.4733, 0.3877], ["O", 0.8338, 0.9423, 0.656], ["O", 0.8361, 0.1911, 0.788], ["In", 0.2932, 0.4555, 0.3847], ["O", 0.3377, 0.9129, 0.4708], ["Si", 0.5227, 0.1355, 0.6782], ["O", 0.3523, 0.7092, 0.9151], ["O", 0.1815, 0.2537, 0.6924], ["O", 0.774, 0.2228, 0.5645], ["O", 0.1056, 0.3827, 0.1631], ["O", 0.916, 0.8237, 0.827], ["Si", 0.9105, 0.1492, 0.1657], ["Si", 0.3597, 0.2054, 0.2889], ["O", 0.6336, 0.4553, 0.2526], ["O", 0.8872, 0.6322, 0.9448], ["O", 0.4036, 0.0374, 0.9731], ["O", 0.6488, 0.3699, 0.7904], ["O", 0.6924, 0.3035, 0.106], ["O", 0.9463, 0.5421, 0.5528], ["Si", 0.889, 0.6192, 0.0786], ["O", 0.0029, 0.6837, 0.1277], ["O", 0.7885, 0.6753, 0.1461], ["O", 0.2284, 0.4035, 0.8584], ["O", 0.1945, 0.7586, 0.3931], ["O", 0.2058, 0.779, 0.1242], ["O", 0.25, 0.0866, 0.5656], ["Si", 0.9778, 0.5542, 0.424], ["Si", 0.121, 0.695, 0.0597], ["O", 0.0441, 0.9131, 0.3785], ["O", 0.3506, 0.1333, 0.1749], ["Si", 0.7328, 0.1096, 0.8335], ["O", 0.0218, 0.317, 0.8424], ["O", 0.4793, 0.4854, 0.3976], ["O", 0.8643, 0.5346, 0.3446], ["O", 0.7802, 0.1064, 0.1429], ["In", 0.9866, 0.356, 0.0347], ["Si", 0.0403, 0.5652, 0.6513], ["O", 0.5587, 0.117, 0.1163], ["In", 0.369, 0.7778, 0.1666], ["O", 0.3004, 0.3971, 0.0672], ["O", 0.0855, 0.7329, 0.9343], ["O", 0.1605, 0.5623, 0.0483], ["O", 0.6543, 0.6869, 0.3253], ["O", 0.697, 0.5855, 0.7395], ["O", 0.639, 0.0919, 0.7352], ["O", 0.5515, 0.2445, 0.6024], ["O", 0.6031, 0.7114, 0.5816], ["O", 0.2967, 0.4696, 0.5479], ["Si", 0.3692, 0.725, 0.7844], ["Si", 0.1358, 0.3523, 0.7704], ["Si", 0.969, 0.7063, 0.8639], ["Si", 0.6271, 0.7002, 0.7111], ["O", 0.9698, 0.1873, 0.0563], ["O", 0.7821, 0.9883, 0.8641], ["In", 0.8252, 0.7215, 0.315], ["Si", 0.3227, 0.7824, 0.4329], ["O", 0.4353, 0.1468, 0.7765], ["In", 0.4712, 0.592, 0.9502], ["O", 0.3815, 0.1214, 0.3933], ["In", 0.6544, 0.3872, 0.9553], ["O", 0.6377, 0.3117, 0.4103], ["O", 0.3532, 0.6858, 0.5261], ["O", 0.0961, 0.8416, 0.5767], ["In", 0.536, 0.6537, 0.4391], ["Si", 0.3457, 0.1062, 0.87], ["O", 0.0504, 0.0797, 0.6377], ["Si", 0.882, 0.3201, 0.8158], ["O", 0.4439, 0.9309, 0.1615], ["O", 0.2695, 0.5326, 0.2406], ["O", 0.412, 0.7489, 0.3407], ["O", 0.2369, 0.0421, 0.8171], ["O", 0.3221, 0.6049, 0.7252], ["O", 0.1461, 0.6271, 0.591], ["O", 0.0918, 0.235, 0.4836], ["Si", 0.0816, 0.8064, 0.4497], ["O", 0.4614, 0.3, 0.2796], ["O", 0.3194, 0.8318, 0.7235], ["O", 0.2528, 0.286, 0.3187], ["Si", 0.2114, 0.47, 0.1348], ["Si", 0.6769, 0.1672, 0.0796], ["In", 0.8781, 0.0881, 0.5833], ["O", 0.4627, 0.6476, 0.1163], ["O", 0.8394, 0.8862, 0.2911], ["O", 0.0902, 0.4478, 0.6909], ["Si", 0.6649, 0.2939, 0.5432], ["O", 0.8391, 0.3605, 0.9344], ["O", 0.9114, 0.2675, 0.2507], ["O", 0.468, 0.045, 0.5873], ["O", 0.993, 0.6345, 0.7533], ["Si", 0.8091, 0.8896, 0.7725]]}, "run_times": ["r²SCAN and HSE06 on the channel's crystal in our DFT code (8 atoms): 8 s on 16 vCPUs (Intel Xeon).", "melt, quench and vibrations of the glass with PET-MAD, 6 runs (114 atoms): 982 to 2,433 s each on 4 vCPUs (AMD EPYC, Intel Xeon).", "r²SCAN relaxation of the glass in our DFT code, 6 runs (114 atoms): 169 to 871 s each on 16 vCPUs (AMD EPYC).", "levels of the glass in our DFT code, once with HSE06 and twice with dielectric-dependent PBE0, 6 runs (114 atoms): 224 to 429 s each on 16 vCPUs (AMD EPYC, Intel Xeon).", "melt and quench of the insulator on the channel with PET-MAD, 10 runs (294 atoms): 911 to 2,021 s each on 16 vCPUs (AMD EPYC, Intel Xeon).", "r²SCAN relaxation of the stack in our DFT code, 10 runs (390 atoms): 237 to 1,287 s each on 16 vCPUs (AMD EPYC, Intel Xeon)."]}